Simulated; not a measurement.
{"formula": "Au3GaSn", "space_group": "C2/m", "property": "optical response and colour of a metal", "method": {"name": "r²SCAN", "program": "dft", "known_error": "In our tests on 21 metals, its reflectance near 633 nm missed the measured one by 4 percentage points in the median, but by 19 to 28 in copper, TiN and AuAl₂, and in an earlier test by 38 in VN."}, "notes": ["The spectrum is that of independent particles, without local fields or spin–orbit coupling. The free electrons' damping isn't calculated, but taken as 0.1 eV. The transitions between bands are smeared by 0.1 eV, and their lifetimes, which would smooth peaks and dips, are left out.", "A reflectance is a flat surface's at normal incidence, and the colour is that of its mirror reflection in daylight. They and ε are means over polarisations. The film is free-standing and has that mean ε, and the sunlight is AM1.5G. The sphere is far smaller than the wavelength, and a value for a range is a mean over photon energy.", "r²SCAN puts the filled d bands of Au too high, so any transitions from them begin too low, in a true metal by some tenths of an eV.", "The lowest plasmon is taken as the first energy at which ε₁ rises through zero with an ε₂ under 2, or under 5 if that zero is sharp. The strongest peak of energy loss can lie far higher. Over 8 eV ε₁ often grazes zero, so the plasmon can be many eV wide, and another zero could have counted. Its energy hasn't been tested against measurement."], "structure": {"cell": {"a": 13.639, "b": 3.805, "c": 9.119, "beta": 121.45}, "sites": [["Au", "4i", 0.1032, 0, 0.4734], ["Au", "4i", 0.2354, 0, 0.2959], ["Au", "4i", 0.3856, 0, 0.9898], ["Ga", "4i", 0.4131, 0, 0.7267], ["Sn", "4i", 0.1354, 0, 0.8035]], "relaxed_in": "r²SCAN", "starting_structure": "a calculated one from the Alexandria database"}, "values": {"unscreened_plasma_energy_of_free_electrons_eV": 5.81, "least_unscreened_plasma_energy_over_polarisations_eV": 5.44, "polarisation_of_plasmon_and_onset": "in the direction in which the crystal conducts best", "lowest_plasmon_eV": 10.09, "interband_onset_eV": null, "reflectance_percent": {"450 nm": 74, "550 nm": 75, "633 nm": 75, "650 nm": 76}, "permittivity_at_633_nm": {"ε1": -20, "ε2": 21}, "interband_ε2": {"0.5 eV": 124, "0.75 eV": 90, "1 eV": 68, "1.25 eV": 45, "1.5 eV": 33, "2 eV": 20, "3 eV": 7.6, "5 eV": 4.4}, "plasmonic_quality_−ε1/ε2_at_633_nm": 0.97, "colour_CIELAB": {"L*": 89, "a*": 0, "b*": 0, "C*": 0}, "sunlight_absorbed_by_an_opaque_piece_percent": 22, "daylight_through_a_10_nm_film_percent": 19, "width_of_hyperbolic_range_eV": 0.0, "absorption_of_a_small_sphere_in_water_um2_per_um3": {"400 to 700 nm": 12, "700 to 1350 nm": 2.4}, "mean_interband_ε2_from_800_to_2500_nm": 68}, "ground_state": {"method": "r²SCAN", "program": "dft", "energy_above_hull_meV_per_atom": 44, "magnetic_order": "none"}, "notes_on_the_results": {"notes": ["The free electrons' plasma energy is 5.81 eV (6.2 along b, 5.7 along c and 5.4 perpendicular to the bc plane). The plasmon is given for light polarised in the direction in which the crystal conducts best. With the transitions between bands, the lowest plasmon lies at 10.09 eV, where that polarisation's ε₁ rises through zero and ε₂, with the free electrons' part, is 1.9.", "For light polarised in the direction in which the crystal conducts best, the ε₂ of the transitions between bands is already over 1 at 0.3 eV, the lowest energy that is looked at, so no onset is given. A clear window, in which it stays under 1 just above the plasmon, is looked for only where the plasmon lies under 5 eV.", "At 633 nm, depending on the polarisation, the reflectance runs from 72 to 79%, a contrast of 7 points.", "The absorption of a small sphere of it in water has no strong, clear peak between 0.5 and 5 eV, but rises to 113 μm² per μm³ by 5 eV. The sphere's plasmon needs ε₁ near −3.5 and a small ε₂."]}, "run_times": {"this_property": ["r²SCAN single point with independent-particle optics (10 atoms, 288 k-points, 145 bands, k·p interpolation between the k-points): 2.1 min on 4 vCPUs (AMD EPYC)."]}}